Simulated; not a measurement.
{"formula": "BaTa6O16", "space_group": "Amm2", "property": "vacancy", "of": {"defect": "Ta vacancy", "site": ["Ta", "2b", 0.5, 0, 0.4074], "charge": 0}, "method": {"name": "r²SCAN supercell, relaxed in a fixed cell", "program": "dft", "known_error": "In 25 pure metals the vacancy's energy was 0.3 eV from the measured one on average and up to 1.1 eV off, and five vacancies other than O's in compounds with a gap were 0.2 to 1.1 eV too low; no alloy or metallic compound was checked, and of magnetic compounds only two oxides, whose O vacancies were 0.3 and 0.9 eV too high."}, "notes": ["Those differ slightly, which adds to the error of any difference between the runs, and can by itself fail a check.", "It is in a supercell of 92 atoms that repeats every 10.3 Å.", "In the compound the chemical potential of Ta is at most its element's, and wherever it is lower, the vacancy costs less by as much.", "Only the neutral defect was calculated, though in a crystal with a gap a charged one may cost less.", "An element's sites are numbered in the order in which the structure lists them.", "The values leave out spin–orbit coupling.", "The remaining notes are on the crystal's structure and ground state.", "The gap in r²SCAN is typically 20 to 30% too narrow, by our tests."], "caution": "Some of these results are doubtful; see the notes after them.", "structure": {"cell": {"a": 3.882, "b": 10.283, "c": 15.124}, "sites": [["Ba", "2a", 0, 0, -0.0001], ["Ta", "2b", 0.5, 0, 0.1943], ["Ta", "2b", 0.5, 0, 0.4074], ["Ta", "4e", 0.5, 0.1852, 0.5848], ["Ta", "4e", 0.5, 0.1858, 0.8334], ["O", "2a", 0, 0, 0.1856], ["O", "2a", 0, 0, 0.4032], ["O", "2b", 0.5, 0, 0.5427], ["O", "2b", 0.5, 0, 0.8777], ["O", "4d", 0, 0.1763, 0.8515], ["O", "4d", 0, 0.1908, 0.5812], ["O", "4e", 0.5, 0.1225, 0.2944], ["O", "4e", 0.5, 0.1269, 0.0951], ["O", "4e", 0.5, 0.1504, 0.7112], ["O", "4e", 0.5, 0.1983, 0.4473]], "relaxed_in": "r²SCAN", "starting_structure": "a calculated one from the Materials Project"}, "values": {"formation_energy_with_its_atom_put_in_its_element_eV": 14.84, "the_same_with_no_atom_moved_eV": 20.24, "element_as": "bcc Ta (space group Im-3m)", "change_of_net_moment_muB": 1.1}, "ground_state": {"method": "r²SCAN", "program": "dft", "energy_above_hull_meV_per_atom": 7, "magnetic_order": "none"}, "notes_on_the_results": {"notes": ["Of the sites that DFT relaxed, the cheapest is Ta2.", "Relaxing moves the nearest atoms: 7 O by between 0.79 Å inwards and 0.57 Å outwards. That counts only the distance from the site, and the whole move is up to 1.70 Å. The distances that shorten by 0.4 Å or more, to under 3.6 Å, are 1 O–O from 2.89 to 1.21 Å, 2 Ba–O from 3.75 to 3.10 Å, 1 O–Ta from 4.43 to 3.19 Å, 1 O–Ta from 4.34 to 3.49 Å, 1 O–Ta from 3.95 to 3.52 Å, 1 O–O from 3.09 to 2.66 Å and 5 more, which may include new bonds.", "The crystal's gap in r²SCAN is 2.75 eV, and the vacancy leaves 2.0 empty states in it, about 1.7 eV above the valence band, and 1.0 holes in the valence band or near it. Electrons or holes crowd the band of so small a cell, and an estimate of that, 0.24 eV, has been taken off the energy. Even so, the vacancy's energy can lie 0.5 eV from a lone one's.", "Many real oxides, nitrides and halides trap a hole on one or two anions beside a cation's vacancy, and a functional without exact exchange tends to spread it. So such a vacancy's empty levels may lie much deeper in the gap, and nothing here shows that it is a shallow acceptor.", "The vacancy is set against the supercell relaxed without it, which lies 0.03 eV under the undistorted crystal. One O lies 7.6 Å away, about as far as the supercell reaches, yet its bond to one Ta, which is 5.9 Å from the defect, goes from 2.08 to 1.98 Å. So the distortion may be that of the defect and its copies together, and a lone one's may differ. A learned potential (PET-OMat) gave DFT its first guess. It also pushed the atoms around this vacancy to look for other minima, and the lowest that it reached in that way led DFT to the form that counts. Such a search can miss a still lower one. Six further starting structures for DFT, on one of the sites, had a new bond or two between the vacancy's anions. Those gave no clearly lower form. Also relaxed: Ta2 from a starting structure with bonded anions, 0.27 eV higher (its largest move is O's 1.89 Å and its shortest new contact is O–O at 1.21 Å); Ta2 from the undistorted crystal, 1.66 eV higher (its largest move is O's 0.60 Å and its shortest new contact is O–O at 2.83 Å); Ta2 from a starting structure with bonded anions, 2.72 eV higher (its largest move is O's 1.82 Å and its shortest new contact is O–O at 1.29 Å); Ta2 from a starting structure with bonded anions, 2.97 eV higher; Ta2 from a starting structure with bonded anions, 4.25 eV higher; Ta2 from a starting structure with bonded anions, 4.69 eV higher; Ta2 from a starting structure with bonded anions, 5.60 eV higher. Further sites were relaxed only with that potential, which puts Ta1 and Ta3 higher, though it can misrank them, but can't rule out Ta4."]}, "run_times": {"this_property": ["The learned potential PET-OMat, relaxations of a supercell with a vacancy (91 atoms, 4 defect positions): 2.4 min on 16 vCPUs (AMD EPYC).", "r²SCAN relaxation in a fixed cell, 17 runs (4 k-points): from 34 s (92 atoms, 7 steps) to 2.9 min (91 atoms, spin-polarised, 15 steps) on 16 vCPUs (AMD EPYC), summing to 24 min.", "r²SCAN single point, 18 runs: from 21 s (91 atoms, 4 k-points, spin-polarised) to 4.1 min (91 atoms, 3×3×3 k-mesh, spin-polarised) on 16 vCPUs (AMD EPYC), summing to 20 min.", "r²SCAN single point, 2 runs (23 atoms): 14 s (16 k-points) and 38 s (108 k-points) on 4 vCPUs (AMD EPYC).", "r²SCAN single point, 3 runs (91 atoms, 4 k-points, spin-polarised): 2.2 to 2.8 min each on 16 vCPUs (AMD EPYC), summing to 7.3 min.", "Together these used 14 vCPU-hours.", "Its runs, timed or not, include those on the perfect crystal, but not any shared ones behind its element's energy."]}}